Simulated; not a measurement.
{"formula": "Bi5CuS8", "space_group": "C2", "property": "band gap", "method": {"name": "HSE06, without phonons or spin–orbit coupling, but for the values that name the coupling", "program": "dft", "known_error": "In our tests on 56 compounds of Tl, Pb or Bi, HSE06 without spin–orbit coupling missed the measured gap by 0.5 eV on average, and was usually too wide."}, "notes": ["HSE06's band edges were sought on its k-mesh, at points where the ground state's bands lie at or near their edges, and where its own levels pointed to a narrower gap. So a place that symmetry doesn't fix is usually taken from those bands, and is only rough.", "The change that spin–orbit coupling makes to the gap is from HSE06 made self-consistent with it.", "The gap with the coupling is the one to compare with measurement.", "In our tests on 16 gaps under 4 eV, HSE06 with the coupling was 0.2 eV narrower than measured on average, and it can be 1 eV narrower in an ionic crystal.", "Coordinates of k are in the reciprocal axes of the conventional cell."], "caution": "Some of these results are doubtful; see the notes after them.", "structure": {"cell": {"a": 13.155, "b": 4.054, "c": 14.283, "beta": 114.47}, "sites": [["Bi", "2a", 0, 0, 0], ["Bi", "4c", 0.1561, 0.5033, 0.8447], ["Bi", "4c", 0.2154, 0.5461, 0.3655], ["Cu", "2b", 0, 0.7221, 0.5], ["S", "4c", 0.0061, 0.9959, 0.8052], ["S", "4c", 0.1259, 1.0018, 0.4523], ["S", "4c", 0.1424, 0.5185, 0.6531], ["S", "4c", 0.1631, 0.4933, 0.0681]], "relaxed_in": "r²SCAN", "starting_structure": "a calculated one from the Materials Project"}, "values": {"band_gap_eV": 0.79, "gap_type": "indirect", "valence_top_at": "near k = (0, 0.28, 0)", "conduction_bottom_at": "zone-boundary point k = (1, 0, −0.5)", "least_direct_gap_eV": 0.84, "least_direct_gap_at": "zone-boundary point k = (1, 0, −0.5)", "band_gap_with_spin_orbit_eV": 0.32, "least_direct_gap_with_spin_orbit_eV": 0.41}, "ground_state": {"method": "r²SCAN", "program": "dft", "energy_above_hull_meV_per_atom": 11, "band_gap_eV": 0.27, "band_gap_with_spin_orbit_eV": 0.0, "magnetic_order": "none"}, "notes_on_the_results": {"notes": ["In so narrow a gap the coupling may have inverted the bands, which this calculation doesn't check."]}, "run_times": {"this_property": ["HSE06 single point with band energies, 6 runs (14 atoms): from 32 s (15 k-points, bands at 5 k-points) to 76 s (54 k-points, bands at 5 k-points) on 16 vCPUs (AMD EPYC), summing to 5.4 min.", "HSE06 single point, 3 runs (14 atoms): from 46 s (15 k-points) to 3.4 min (54 k-points) on 16 vCPUs (AMD EPYC), summing to 6.5 min.", "HSE06+SOC single point with band energies, 2 runs (14 atoms, 36 k-points): 4.3 min (bands at 2 k-points) and 5.1 min (bands at 5 k-points) on 32 vCPUs (AMD EPYC).", "Together these used 8.2 vCPU-hours."]}}